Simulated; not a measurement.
{"formula": "Mg2Ir3Ga2", "space_group": "R-3m", "property": "plasma frequency and Fermi velocity", "method": {"name": "r²SCAN", "program": "The DFT code and BoltzTraP2 26.3.1", "known_error": "In our tests on 28 metals, its plasma frequencies missed the measured ones by 13% in the median and were mostly too high, most of all in the magnets Fe and FeSn, at 1.7 and 2.6 times the measured."}, "notes": ["BoltzTraP2 interpolated the bands from 512 irreducible k-points. The sums over the Fermi surface are at 300 K, without spin–orbit coupling. The plasma frequency is Drude's, unscreened. All electrons are taken to have one mean free path λ, which isn't calculated. Correlations that make electrons heavier are left out."], "values": {"plasma_frequency_eV": 4.62, "rms_fermi_velocity_1e5_m_per_s": 5.65, "resistivity_times_mean_free_path_1e-16_ohm_m2": 14.4, "lowest_plasma_frequency_eV": 3.81, "highest_plasma_frequency_eV": 4.98, "resistivity_times_mean_free_path_along_best_axis_1e-16_ohm_m2": 12.9, "resistivity_times_mean_free_path_along_worst_axis_1e-16_ohm_m2": 18.8}, "structure": {"cell": {"a": 4.322, "c": 20.533}, "sites": [["Mg", "6c", 0, 0, 0.1306], ["Ir", "3a", 0, 0, 0], ["Ir", "6c", 0, 0, 0.263], ["Ga", "6c", 0, 0, 0.3904]], "relaxed_in": "r²SCAN", "starting_structure": "a calculated one from the Alexandria database"}, "ground_state": {"method": "r²SCAN", "program": "dft", "energy_above_hull_meV_per_atom": 98, "magnetic_order": "none"}, "notes_on_the_results": {"notes": ["The plasma frequency is 4.98 eV in the ab plane and 3.81 along c, with a root mean square of 4.62. On their own k-mesh, these sums have 0.41 states per eV and atom at the Fermi level.", "The resistivity times λ is 12.9 × 10⁻¹⁶ Ω m² in the ab plane and 18.8 along c, with a harmonic mean of 14.4."]}, "run_times": {"this_property": ["r²SCAN single point with band energies, 2 runs (7 atoms, 500 k-points): 12 s (bands at 98 k-points) and 13 s (bands at 213 k-points) on 4 vCPUs (AMD EPYC).", "r²SCAN single point with band energies, 3 runs (7 atoms, 500 k-points): from 7 s (bands at 512 k-points) to 11 s (bands at 320 k-points) on 16 vCPUs (AMD EPYC), summing to 28 s.", "BoltzTraP2, band interpolation and Boltzmann transport, 3 runs (7 atoms, 8 bands): from 11 s (98 irreducible k-points) to 13 s (213 irreducible k-points) on 4 vCPUs (AMD EPYC), summing to 35 s.", "Together these used 11 vCPU-minutes."]}}